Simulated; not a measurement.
{"formula": "RbIrIO6", "space_group": "P312", "property": "band gap", "method": {"name": "HSE06, without phonons or spin–orbit coupling", "program": "The DFT code (and the DFT code for the ground state's spin–orbit coupling)", "known_error": "In our one test on a magnet of a 4d or 5d metal HSE06's gap was about 2 eV wider than the measured one, and in 44 magnetic insulators of 3d metals it missed by 0.7 eV on average."}, "notes": ["Spin–orbit coupling, which is left out, may change this gap.", "An atomic sphere holds only a third to three quarters of a 4d or 5d ion's spin.", "The remaining notes are on the crystal's structure and ground state.", "The magnetic orders were compared without spin–orbit coupling, which is strong on Ir, and can change which is lowest.", "r²SCAN can choose the wrong magnetic order, or give one to a crystal that really has none."], "caution": "The crystal's structure or ground state is in some doubt; see the notes after the results.", "structure": {"cell": {"a": 5.224, "c": 6.368}, "sites": [["Rb", "1a", 0, 0, 0], ["Ir", "1d", "1/3", "2/3", 0.5], ["I", "1f", "2/3", "1/3", 0.5], ["O", "6l", 0.3793, 0.0085, 0.6687]], "relaxed_in": "r²SCAN", "starting_structure": "a calculated one, made by putting other elements into a structure from the Materials Project or the Crystallography Open Database and relaxing it with the learned potential PET-OMat"}, "values": {"band_gap_eV": 1.66, "gap_type": "direct", "valence_top_at": "M", "conduction_bottom_at": "M", "least_direct_gap_eV": 1.66, "band_gap_with_spin_orbit_eV": null, "sizes_of_the_largest_moments_within_atomic_spheres_μB": {"Ir": 0.47, "O": 0.13}}, "ground_state": {"method": "r²SCAN", "program": "The DFT code, and the DFT code for spin–orbit coupling, in r²SCAN's locally collinear form", "energy_above_hull_meV_per_atom": 62, "band_gap_eV": 0.41, "band_gap_with_spin_orbit_eV": 0.39, "magnetic_order": "ferromagnetic", "kind_of_order_is_decided_in_this_method": false}, "notes_on_the_results": {"notes": ["Both edges belong to the minority spin.", "HSE06 with spin–orbit coupling isn't set up here for magnets. The change that the coupling makes in r²SCAN would leave a gap of 1.63 eV, but what it does to this partly filled shell there needn't hold in HSE06.", "The remaining notes are on the crystal's structure and ground state.", "The magnetic order is undecided, since the lowest states are too close to rank with confidence.", "A distortion to a lower symmetry strains the crystal by up to 1.8% and shifts atoms by up to 0.06 Å, which is averaged out in the structure that is given.", "The two runs' gaps are 0.39 eV with the coupling and 0.43 eV without it. The gap with the coupling is given as it stands, so its difference from the ground state's own gap includes the change of PAW data. The spins' common axis was held where it started, and another may be lower in energy.", "With spin–orbit coupling, Ir's spin density can point many ways within each atom, and r²SCAN has no unique form for that. The run with it takes the locally collinear form, which follows the spin's direction at each point. The gap and Ir's spin can depend strongly on that choice, and on the code. The projected form, which is the DFT code's default and takes only the spin along one axis, tends to give narrower gaps, and the multicollinear form wider ones. None is known to be the most accurate."]}, "run_times": {"this_property": ["HSE06 single point with band energies (9 atoms, 48 k-points, bands at 3 k-points, spin-polarised): 46 s on 16 vCPUs (Intel Xeon)."]}}